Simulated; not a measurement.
{"formula": "Ga2TeSe4", "space_group": "I4/m", "property": "point defect", "of": {"defect": "Br on Se's site"}, "method": {"name": "HSE06 supercell at one k-point, with the atoms held where r²SCAN+rVV10 left them after a search in PBEsol, and corrected for its size", "program": "VASP 6.6.1, with our DFT code for the band gap and the permittivities, and pydefect 0.10.1 for the correction"}, "notes": ["Charges from +1 to −1 were calculated, in a supercell of 56 atoms whose images lie 12.4 Å apart. There, at one mean-value k-point, away from Γ, VASP relaxed eleven defect structures with PBEsol, and then, with r²SCAN+rVV10, the best at each charge that the defect held. A relaxation stops, often at its first step in the second functional, once it is predicted to gain under 4 meV more in the first or 8 meV in the second, and that gain is counted. One that runs out of steps may have up to 50 meV left. The size correction (after Kumagai and Oba) uses a static permittivity of 10 to 23 by axis.", "VASP then ran HSE06 on four of the defect's structures and on the perfect cell, with the atoms held. Those are the states that were stable in r²SCAN or might become so, and the hybrid hasn't tested any other charge. The valence-band top is the perfect cell's highest level, moved by r²SCAN's step from its k-point to the true top, and the gap of 2.2 eV is HSE06's by our DFT code. These values leave out spin–orbit coupling, which hardly changes the ground state's gap.", "Only the nearest neighbours are listed, so longer bonds may be left out.", "The remaining notes are on the crystal's structure and ground state.", "The gap in r²SCAN+rVV10 is typically 20 to 30% too narrow, by our tests."], "caution": "Some of these results are doubtful; see the notes after them.", "structure": {"cell": {"a": 7.509, "c": 6.402}, "sites": [["Ga", "4d", 0, 0.5, 0.25], ["Te", "2a", 0, 0, 0], ["Se", "8h", 0.1769, 0.3329, 0]], "relaxed_in": "r²SCAN+rVV10", "starting_structure": "a calculated one, made by putting other elements into a structure from the Materials Project or the Crystallography Open Database and relaxing it with the learned potential PET-OMat"}, "values": {"host_band_gap_eV": 2.2, "stable_charges": null, "transition_levels": [{"charges": "+1/-1", "above_valence_band_eV": null, "below_conduction_band_eV": null}]}, "ground_state": {"method": "r²SCAN+rVV10", "program": "our DFT code", "energy_above_hull_meV_per_atom": 0, "magnetic_order": "none"}, "notes_on_the_results": {"notes": ["As the Fermi level rises through the gap, the defect's charge seems to go from +1 to −1. (+1/−1) isn't settled: at a charge of 0, the study in r²SCAN, with self-interaction taken out, traps its electron, and the hybrid binds it less than that study does, and by under 0.6 eV if at all, on a structure from that study. Whatever that state's energy, the charges +1 and −1 cross 1.58 eV above the valence-band top and 0.62 eV below the conduction-band bottom, so the donor level is at least that deep. The charge of −1 may not be stable at all, since the state at a charge of 0 may lie lower.", "Counting from the valence-band top, the study from r²SCAN+rVV10's energies, in the same gap, has (+1/0) at 1.47 eV; (0/−1) at 1.50 eV. That study's energy at a charge of 0 isn't plain r²SCAN's, whose self-interaction tends to spread a carrier. The trapped electron's energy is taken from its orbital, as calculated in the same structure without that carrier.", "At a charge of +1, it has 2 Ga at 2.55 Å, where Se had 2 Ga at 2.43 Å and 1 Te at 2.83 Å (of which 1 Te is now 3.22 Å away). At a charge of −1, it has 2 Ga at 2.71 to 2.74 Å and 1 Te at 3.13 Å, where Se had 2 Ga at 2.43 Å and 1 Te at 2.83 Å, and lies 1.0 Å off the site, and one Te atom has moved 1.2 Å off its site.", "With self-interaction taken out, the study in r²SCAN traps an electron 0.73 eV from the conduction-band bottom, at a charge of 0. Methods can differ by half an eV or more on such a carrier, even on one structure.", "At a charge of −1 the extra electrons spread widely from each of the search's usual starting structures that settled in PBEsol, whose conduction band lies too low. So four distorted starting structures were relaxed again at a k-point where that band lies 0.31 eV higher. The lowest structure that kept those electrons localised was relaxed in r²SCAN+rVV10 at the usual k-point, and kept them there too.", "These further numbers aren't settled. A state at a charge of 0 isn't counted, since a carrier is bound less than in r²SCAN with its self-interaction taken out. If it is counted, then by HSE06's own states, at +1, 0 and −1, the metastable (+1/0) lies 0.41 eV below the conduction-band bottom."], "on_the_method": {"known_error": "Twenty donors' levels were 0.13 eV from measured ones on average, but the eight deeper than 0.1 eV were 0.3 off and the worst 1.2."}}, "run_times": {"this_property": ["Our DFT code, r²SCAN single point, 2 runs (7 atoms): 6 s (45 k-points) and 11 s (6×6×6 k-mesh) on 4 vCPUs (AMD EPYC).", "Our DFT code, r²SCAN single point with band energies, 3 runs (7 atoms, 45 k-points): from 6 s to 9 s (both of those: bands at 45 k-points) on 4 vCPUs (AMD EPYC), summing to 24 s.", "Our DFT code, HSE06 single point with band energies (7 atoms, 45 k-points, bands at 8 k-points): 3.1 min on 16 vCPUs (Intel Xeon).", "Our DFT code, r²SCAN single point with band energies (7 atoms, 108 k-points, bands at 4 k-points): 7 s on 4 vCPUs (Intel Xeon).", "Our DFT code, r²SCAN DFPT Γ-point phonons, permittivity and Born charges with their ground state (7 atoms, 96 k-points, further k-points of its own for the field's response): 39 s on 16 vCPUs (Intel Xeon).", "pydefect, finite-size charge corrections, 24 runs: 2 to 4 s each on 4 vCPUs (AMD EPYC), summing to 68 s.", "Its runs, timed or not, include those on the perfect crystal, and the semilocal search for the defect's structures."]}}